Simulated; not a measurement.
{"formula": "FeSi2", "space_group": "Cmce", "property": "sound speeds, the Debye temperature, and rough estimates of the thermal conductivity", "method": {"name": "Christoffel's equation for sound, starting from the crystal as relaxed in RPBE", "program": "dft", "run_in": "RPBE", "by_quantity": ["Debye temperature, longitudinal speed of sound, transverse speed of sound: RPBE, from the elastic constants"], "in_general": "The elastic constants, from strained cells in the ground state's own method, give the speeds and the Debye temperature. Cahill's model gives the conductivity of a glass, and Slack's formula a rough one for the crystal, with no scattering calculated and the anharmonicity guessed from Poisson's ratio. In our test on 51 measured crystals, with r²SCAN's elastic constants, Slack's was typically off by a factor of 2.6, either way. The ground state's own program gives the stresses. Our own scripts fit the elastic constants to them, and apply the published formulas."}, "structure": {"cell": {"a": 9.927, "b": 7.813, "c": 7.862}, "sites": [["Fe", "8d", 0.2166, 0, 0], ["Fe", "8f", 0, 0.1924, 0.1874], ["Si", "16g", 0.1266, 0.0451, 0.7268], ["Si", "16g", 0.1282, 0.2261, 0.45]], "relaxed_in": "RPBE", "starting_structure": "a measured one from the Crystallography Open Database"}, "values": {"longitudinal_sound_speed_of_a_polycrystal_in_km/s": 8.33, "shear_sound_speed_of_a_polycrystal_in_km/s": 5.05, "Debye_mean_of_the_sound_speeds_in_km/s": 5.58, "highest_sound_speed_in_any_direction_in_km/s": 8.61, "lowest_sound_speed_in_any_direction_in_km/s": 4.88, "acoustic_impedance_of_a_polycrystal_in_MRayl": 40.7, "Debye_temperature_from_the_elastic_constants_in_K": 712, "least_lattice_thermal_conductivity_at_300_K_by_Cahill's_model_in_W/(m_K)": 1.4, "lattice_thermal_conductivity_at_300_K_by_Slack's_formula_in_W/(m_K)": 23.5}, "notes_on_the_results": {"notes": ["Sound, from the elastic constants by the DFT code's RPBE: in a polycrystal 8.33 km/s lengthwise and 5.05 in shear, from a bulk modulus of 173 GPa, a shear modulus of 124 GPa and a density of 4.88 g/cm³. Its acoustic impedance is 40.7 MRayl.", "The three waves' speeds in km/s are 8.07, 5.00 and 4.88 along a; 8.58, 5.16 and 5.00 along b; 8.51, 5.16 and 4.88 along c. Over all directions they range from 4.88 to 8.61.", "Debye temperature: 712 K, from a mean speed of 5.58 km/s, which is over the single crystal's directions and weights the slowest waves most.", "Cahill's model gives 1.40 W/(m K) at 300 K for the conductivity that its lattice would have as a glass, which is roughly the least that it could have.", "Slack's formula gives 23 W/(m K) at 300 K, for 24 atoms in the primitive cell and a Grüneisen parameter of 1.32, which is only guessed from Poisson's ratio, 0.21. No scattering of phonons was calculated."]}, "run_times": {"this_calculation": ["RPBE relaxation in a fixed cell for the elastic constants, 6 runs (24 atoms, 192 k-points, 4 steps): 20 to 52 s each on 16 vCPUs, summing to 3.3 min."]}}